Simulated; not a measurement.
{"compound": "Al2(C5H10N)2H4", "formula": "C10H24Al2N2", "g_per_mol": 226.3, "ligands_with_charges_guessed_from_their_bond_lengths": {"C5H10N": "C1CC[N-]CC1, bound by 1 N to 2 metal atoms", "H": "[H-], bound by 1 H"}, "crystal": "The start is a measured structure (at 150 K, Tang et al., 2003, doi:10.1039/b209669m; COD 7012289). As it's used here, it's in P2_1/c and is made of molecules, with 2 C10H24Al2N2 in a primitive cell.", "method": "Plane-wave PAW DFT in VASP 6.6.1, at 520 eV, without spin–orbit coupling. rev-vdW-DF2 relaxed the crystal, with its cell and in its starting symmetry unless a mode at Γ proved clearly unstable, and the free molecule. r²SCAN-D4, r²SCAN+rVV10 and, in all but the dearest crystals, PBE0-D4 are single points on those structures. The compound is taken to stay this crystal and to evaporate whole: melting, other crystal forms, the loss of a ligand and decomposition weren't calculated, so a value doesn't show that it can be sublimed. Each molecule is in a cube that keeps it over 9 Å from its images, with a dipole correction. The crystal's k-mesh is 3×2×2 for its energies, in a primitive cell of 6.0×8.7×12.8 Å. PBE0's exact exchange is cut off at 7 Å in both phases. No other size of molecule was tried in the vapour. Every method shares rev-vdW-DF2's harmonic vibrations. The crystal has no thermal expansion or disorder, which overstates the entropy of sublimation and the pressure. The gas is ideal, with one conformer and any mirror image. Above its melting point the real pressure is the liquid's, which is lower. The vibrations come from finite differences, of 0.007 Å in the gas and 0.015 Å in the crystal, in a cell of 152 atoms at one k-point, with Phonopy and no dipole–dipole correction. Imaginary modes count as real, and none as under 8 cm⁻¹.", "known_errors": ["In a check against measurements, rev-vdW-DF2 met our marks for enthalpies and temperatures, but missed our mark for changes between like compounds. They're mostly halides, carbonyls, cyclopentadienyls and β-diketonates, with no amide or alkoxide. Some vibrations, single points and gases' shapes were redone after its first scores.", "On 69 measured crystals the enthalpy's mean error was 13% in rev-vdW-DF2, 13% in r²SCAN-D4, 19% in r²SCAN+rVV10 and 11% in PBE0-D4, with biases of +8%, +3%, +17% and +3%. Part of that is the measurements', as two of one compound differ by 13% on average, in the 39 that have several. In rev-vdW-DF2 the change between 92 like pairs was off by 14 kJ/mol (81% of its mean size), with the right sign in 40 of the 53 changes of 10 kJ/mol or more.", "On 29, the kelvins at which a measured pressure is reached were off by 8%, 12%, 8% and 12%, in that order of methods, and the pressures by a mean 1.0, 1.6, 1.0 and 1.7 powers of ten. For the 16 metal-organics, hypothetical packings included, log10 of the calculated pressure over the measured one averaged +1.2, +1.9, +0.1 and +2.4, and 9 M(acac)3's entropies of sublimation were 12 to 20% too high, which r²SCAN+rVV10's high enthalpies offset.", "Hypothetical packings were off by 24% in 25 enthalpies and 15% in 6 temperatures, in rev-vdW-DF2. The worst temperature, ZrBr4's, was off by -44%.", "A second DFT program, our DFT code, repeated 44 early crystals' static energies on the same structures. It differed by a mean 1.5% in r²SCAN+rVV10, but was always lower in rev-vdW-DF2: by 4 to 7% for compounds with carbon, and by up to 18% for halides.", "In small crystals, 680 eV (six tested) or finer grids (five) moved the static energies by 0.6% at most. Another 3 Å on the least vacuum and the mesh's least repeat (eleven) moved them by up to 0.3%, or 2% in SbI3. A larger cell for the vibrations moved six crystals' entropies by up to 1.6%, and their lowest optical modes by up to 7%, but in 39 whose first cell had forces of over 0.04 eV/Å it moved the entropy by up to 6%, and in 17 of those a low mode by 10 to 58%. ", "For a random 30 early molecules of over 35 atoms, a longer search of the gas's shapes, from another seed, gained at most 0.6 kJ/mol (0.3% of the static energy). "], "spin": {"net_unpaired_electrons": "0", "about": "No other spin of the crystal's own molecule was calculated. The monomer's spin was chosen separately."}, "sublimation": [{"change": "Al2(C5H10N)2H4, crystal → Al2(C5H10N)2H4, gas", "static_energy_kJ_per_mol": {"rev-vdW-DF2": 109.3, "r²SCAN-D4": 95.6, "r²SCAN+rVV10": 107.7, "PBE0-D4": 96.4, "range": "13.7 kJ/mol, 13% of their mean size"}, "enthalpy_at_298_K_kJ_per_mol": {"rev-vdW-DF2": 104.6, "r²SCAN-D4": 91.0, "r²SCAN+rVV10": 103.0, "PBE0-D4": 91.7, "range": "13.6 kJ/mol, 14% of their mean size"}, "entropy_at_298_K_and_1_bar_J_per_mol_K": 212, "zero_point_change_kJ_per_mol": -3.1}, {"change": "1/2 Al2(C5H10N)2H4, crystal → AlC5H12N (the monomer), gas", "static_energy_kJ_per_mol": {"rev-vdW-DF2": 167.9, "r²SCAN-D4": 172.0, "r²SCAN+rVV10": 179.6, "PBE0-D4": 172.8, "range": "11.7 kJ/mol, 7% of their mean size"}, "enthalpy_at_298_K_kJ_per_mol": {"rev-vdW-DF2": 161.4, "r²SCAN-D4": 165.5, "r²SCAN+rVV10": 173.1, "PBE0-D4": 166.4, "range": "11.7 kJ/mol, 7% of their mean size"}, "entropy_at_298_K_and_1_bar_J_per_mol_K": 206, "zero_point_change_kJ_per_mol": -6.7}], "vapour_pressure_over_the_crystal": {"°C": [25, 75, 125, 175], "log10_Pa": {"r²SCAN-D4": [0.1, 2.4, 4.1, 5.4], "r²SCAN+rVV10": [-2.0, 0.6, 2.5, 4.0], "PBE0-D4": [0.0, 4.0, 5.3]}, "K_at_which_it_is_133_Pa_(1_Torr)": {"rev-vdW-DF2": 392, "r²SCAN-D4": 341, "r²SCAN+rVV10": 386, "PBE0-D4": 344, "range": "51 K, 14% of their mean size"}, "share_of_the_molecules_there": {"Al2(C5H10N)2H4": {"rev-vdW-DF2": 1.0, "r²SCAN-D4": 1.0, "r²SCAN+rVV10": 1.0, "PBE0-D4": 1.0}, "AlC5H12N (the monomer)": {"rev-vdW-DF2": 1.3e-08, "r²SCAN-D4": 1.7e-12, "r²SCAN+rVV10": 1.6e-10, "PBE0-D4": 2.2e-12}}}, "parts_of_the_first_static_energy_kJ_per_mol": {"parting_the_rigid_molecules_in_rev-vdW-DF2": 110.5, "their_relaxing_in_the_gas_in_rev-vdW-DF2": -1.2, "the_D4_term_of_r²SCAN-D4": 59.5, "the_D4_term_of_PBE0-D4": 96.1}, "in_rev-vdW-DF2": {"mean_bonds_Å": {"measured": {"Al–N": 1.943}, "relaxed_crystal": {"Al–N": 1.966}, "gas": {"Al–N": 1.974}}, "crystal": {"density_g_per_cm3": 1.123, "short_contacts_between_molecules_Å": {"H···H": 2.3, "C···H": 3.0, "C···C": 3.62, "Al···C": 3.87}, "lowest_optical_modes_at_Γ_cm-1": "39 40 41 41 45 59 61 63 73 88 96 97", "space_group": "P2_1/c", "hall_symbol": "-P 2ybc", "cell_Å_and_degrees": [8.719, 6.02, 12.771, 90.0, 93.065, 90.0], "fractional_sites": "Al 0.1189 0.5800 0.0668; N 0.8978 0.5262 0.0788; C 0.6008 0.5009 0.1786; C 0.6345 0.6822 0.0989; C 0.6969 0.2940 0.1590; C 0.8065 0.7306 0.0995; C 0.8671 0.3524 0.1585; H 0.6302 0.5637 0.2588; H 0.4775 0.4591 0.1747; H 0.5720 0.8365 0.1157; H 0.5944 0.6289 0.0191; H 0.6601 0.2192 0.0825; H 0.6802 0.1667 0.2195; H 0.8311 0.8563 0.0398; H 0.8453 0.7984 0.1772; H 0.9062 0.4148 0.2373; H 0.9368 0.2044 0.1423; H 0.1557 0.8414 0.0734; H 0.2138 0.4069 0.1406"}, "gas": {"Al2(C5H10N)2H4": {"search": "The learned potential OrbMol-v2 relaxed 8 shaken starts, with any groups turned, and no other isomer tried. DFT relaxed the shape that it has in the crystal's start, and the potential's lowest. They ended within 0.3 kJ/mol.", "ligand_atoms_at_bonding_distance": "Al has 2 H and 2 N (×2)", "dipole_D": 0.0, "symmetry_within_0.3_Å": {"symmetry_number": 2}, "lowest_modes_cm-1": "12 73 95 116 149 172 193 201 239 271 273 283", "structure_Å": "Al 0.084 0.631 1.247; Al -0.084 -0.631 -1.247; N -0.712 1.084 -0.505; N 0.712 -1.084 0.505; C -2.174 2.696 -2.503; C 2.174 -2.696 2.503; C -0.649 2.562 -2.528; C -2.802 1.473 -1.831; C 0.649 -2.562 2.528; C 2.802 -1.473 1.831; C -0.102 2.296 -1.127; C -2.195 1.237 -0.450; C 0.102 -2.296 1.127; C 2.195 -1.237 0.450; H -2.450 3.604 -1.935; H -2.569 2.825 -3.523; H 2.450 -3.604 1.935; H 2.569 -2.825 3.523; H -0.181 3.474 -2.933; H -0.355 1.728 -3.191; H -2.635 0.574 -2.453; H -3.894 1.595 -1.733; H 0.181 -3.474 2.933; H 0.355 -1.728 3.191; H 2.635 -0.574 2.453; H 3.894 -1.595 1.733; H 0.990 2.162 -1.154; H -0.304 3.173 -0.477; H -2.444 2.089 0.215; H -2.622 0.334 0.014; H -0.990 -2.162 1.154; H 0.304 -3.173 0.477; H 2.444 -2.089 -0.215; H 2.622 -0.334 -0.014; H 1.321 1.605 1.535; H -1.085 0.387 2.313; H -1.321 -1.605 -1.535; H 1.085 -0.387 -2.313"}, "AlC5H12N (the monomer)": {"search": "The learned potential OrbMol-v2 relaxed 24 shaken starts, with its groups turned and its ligands swung about the metal. DFT relaxed the shape that it has in the crystal's start, and the potential's lowest. They ended within 0.3 kJ/mol.", "net_unpaired_electrons": 0, "ligand_atoms_at_bonding_distance": "Al has 2 H and 1 N", "dipole_D": 1.29, "symmetry_within_0.3_Å": {"symmetry_number": 1}, "lowest_modes_cm-1": "92 161 247 263 286 365 422 447 521 526 552 644", "structure_Å": "Al 1.401 1.811 0.412; N 0.644 0.218 0.143; C 0.500 -0.410 -1.170; C 0.034 -0.589 1.200; C -0.970 -0.653 -1.528; C -1.455 -0.838 0.938; C -1.658 -1.480 -0.437; H 1.439 2.352 1.906; H 1.983 2.560 -0.864; H 0.984 0.224 -1.931; H 1.032 -1.387 -1.174; H 0.553 -1.570 1.263; H 0.177 -0.085 2.170; H -1.038 -1.161 -2.505; H -1.476 0.325 -1.629; H -1.989 0.128 0.982; H -1.872 -1.480 1.734; H -1.222 -2.497 -0.428; H -2.732 -1.600 -0.658"}}}, "doubts": ["Some of these results are doubtful; see the notes after them."], "notes_on_the_results": {"doubts": ["Free Al2(C5H10N)2H4 has 1 mode under 15 cm⁻¹ in size. Unless it's only a group's turning, such a mode swings too far in the harmonic model, and each may overstate the pressure two to four times."]}, "run_times": ["r²SCAN single point on a molecule, to choose its spin, in VASP, 2 runs (19 to 38 atoms): 65 to 155 s each on 16 vCPUs (AMD EPYC).", "rev-vdW-DF2 relaxation of a crystal and its cell in VASP (76 atoms): 352 s on 16 vCPUs (AMD EPYC).", "rev-vdW-DF2 force constants of a crystal by finite differences in VASP (152 atoms): 4,897 s on 16 vCPUs (AMD EPYC).", "phonons and free energies from the force constants, in Phonopy (76 atoms): 4 s on 4 vCPUs (AMD EPYC).", "single points on a crystal, up to r²SCAN+rVV10, in VASP (76 atoms): 174 s on 16 vCPUs (Intel Xeon).", "single points on a crystal, up to PBE0, in VASP (76 atoms): 1,534 s on 16 vCPUs (AMD EPYC).", "rev-vdW-DF2 single point on a molecule in its crystal's shape, in VASP (38 atoms): 101 s on 16 vCPUs (AMD EPYC).", "a search of a molecule's shapes, with the learned potential OrbMol-v2, 2 runs (19 to 38 atoms): 29 to 37 s each on 8 vCPUs (AMD EPYC).", "rev-vdW-DF2 relaxation of a molecule in VASP, 4 runs (19 to 38 atoms): 226 to 442 s each on 16 vCPUs (AMD EPYC).", "rev-vdW-DF2 force constants of a molecule by finite differences in VASP, 3 runs (19 to 38 atoms): 1,311 to 5,280 s each on 16 vCPUs (AMD EPYC, Intel Xeon).", "single points on a molecule, up to r²SCAN+rVV10, in VASP, 2 runs (19 to 38 atoms): 152 to 220 s each on 16 vCPUs (AMD EPYC, Intel Xeon).", "single points on a molecule, up to PBE0, in VASP, 2 runs (19 to 38 atoms): 87 to 276 s each on 16 vCPUs (AMD EPYC)."]}